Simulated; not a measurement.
{"formula": "BaCo2GeP", "space_group": "I4mm", "property": "magnetic ground state among collinear orders", "method": {"name": "r²SCAN", "program": "dft", "known_error": "On metals of V to Ni other than oxides and halides in our tests, it told rightly whether a magnet has a net moment or is an antiferromagnet in 82 of 96, made strong magnets' net moments 14% too large on average, and gave moments to 13 of 22 that have no magnetic order. Its competing phases and elements may have used any of our builds. Put on one zero, their energies agreed within 0.13 meV per atom in nine of ten, but about one magnetic run in fifty ended in another state."}, "notes": ["r²SCAN puts the magnetic metals Cr, Fe and Co too low in energy beside many of their compounds, so one that has been made can seem unstable, most of all where that element is among its competing phases."], "values": {"magnetic_order": "none", "kind_of_order_is_decided_in_this_method": true, "net_moment_μB_per_formula_unit": 0.0}, "structure": {"cell": {"a": 3.783, "c": 12.987}, "sites": [["Ba", "2a", 0, 0, 0], ["Co", "4b", 0, 0.5, 0.2346], ["Ge", "2a", 0, 0, 0.3383], ["P", "2a", 0, 0, 0.6525]], "relaxed_in": "r²SCAN", "starting_structure": "a calculated one from the Open Quantum Materials Database"}, "ground_state": {"method": "r²SCAN", "program": "dft", "energy_above_hull_meV_per_atom": 15}, "notes_on_the_results": {"notes": ["No lower state came from starting with parallel or opposed spins."]}}